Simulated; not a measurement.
{"formula": "CoGeON", "space_group": "P4/mmm", "property": "relaxed structure and formation energy", "method": {"name": "r²SCAN", "program": "dft", "known_error": "On magnetic metals in our tests, it missed measured formation enthalpies by 0.08 eV per atom and volumes by 2% on average. Its competing phases and elements may have used any of our builds. Put on one zero, their energies agreed within 0.13 meV per atom in nine of ten, but about one magnetic run in fifty ended in another state."}, "notes": ["A learned potential took the relaxation's first steps, and DFT finished it. No distortion of lower symmetry was looked for, except any that an order of spins or orbitals brings, so the crystal may be unstable against one.", "The hull is built from a list of measured and predicted phases of these elements, in the same method. Most of those were relaxed by a learned potential and then loosely by DFT, which in a few left the potential's cell as it was.", "In our tests the cohesive energies of 22 transition metals missed by 0.4 eV per atom on average, and a compound carries its elements' errors in proportion.", "The states at the Fermi level are averaged over about 0.1 eV.", "Our list of phases has no other structure of this formula, so none was compared.", "r²SCAN can give a metal moments that are too large, or that the real one lacks, and can choose the wrong order."], "values": {"formation_energy_eV_per_atom": -0.2, "energy_above_hull_meV_per_atom": 530, "cohesive_energy_eV_per_atom": 4.26, "band_gap_eV": 0.0, "states_at_fermi_level_per_eV_per_atom": 0.21, "unenhanced_sommerfeld_coefficient_mJ_per_K2_per_mol_of_atoms": 0.49, "density_g_per_cm3": 6.83, "volume_Å3_per_atom": 9.81, "magnetic_order": "antiferromagnetic", "kind_of_order_is_decided_in_this_method": true, "net_moment_μB_per_formula_unit": 0.0, "dimensions_of_bonding": 3, "is_polar": false, "nearest_neighbours_Å": {"Co–O": 2.12, "Ge–N": 2.12}, "neighbours": {"Co": "4 O at 2.12 Å and 2 N at 2.19 Å [CoO₄N₂ octahedron]", "Ge": "4 N at 2.12 Å and 2 O at 2.19 Å [GeN₄O₂ octahedron]", "O": "4 Co at 2.12 Å and 2 Ge at 2.19 Å", "N": "4 Ge at 2.12 Å and 2 Co at 2.19 Å"}, "shortest_distances_of_other_pairs_Å": {"Co–Co": 3.0, "Ge–Ge": 3.0, "Co–Ge": 3.04}, "lowest_mixture_of_other_formulas": [{"formula": "GeO2", "space_group": "P4_2/mnm", "share_of_atoms": 0.375, "formation_energy_eV_per_atom": -1.818, "structure_is_from": "the Materials Project"}, {"formula": "Ge3N4", "space_group": "P6_3/m", "share_of_atoms": 0.292, "formation_energy_eV_per_atom": -0.164, "structure_is_from": "the Materials Project"}, {"formula": "Co", "share_of_atoms": 0.25}, {"formula": "N2", "space_group": "Pa-3", "share_of_atoms": 0.083, "formation_energy_eV_per_atom": -0.016, "structure_is_from": "the Materials Project"}], "energy_above_that_mixture_meV_per_atom": 530}, "structure": {"cell": {"a": 2.995, "c": 4.375}, "sites": [["Co", "1a", 0, 0, 0], ["Ge", "1d", 0.5, 0.5, 0.5], ["O", "1c", 0.5, 0.5, 0], ["N", "1b", 0, 0, 0.5]], "relaxed_in": "r²SCAN", "before_relaxation": {"source": "a calculated one from the Open Quantum Materials Database", "space_group": "P4/mmm", "cell": {"a": 2.998, "c": 4.494}, "sites": [["Co", "1a", 0, 0, 0], ["Ge", "1d", 0.5, 0.5, 0.5], ["O", "1c", 0.5, 0.5, 0], ["N", "1b", 0, 0, 0.5]]}}, "notes_on_the_results": {"notes": ["Through its 4 O and 2 N, Co shares edges with 4 Co and 8 Ge, and corners with 6 Co (Co–O/N–Co 180°). Through its 2 O and 4 N, Ge shares edges with 8 Co and 4 Ge, and corners with 6 Ge (Ge–N/O–Ge 180°).", "The formation energy is relative to ferromagnetic fcc Co (lower in r²SCAN than its usual form), diamond Ge, O₂ molecules and N₂ molecules.", "In its magnetic order, a distortion strains the crystal by up to 0.3% and shifts atoms by up to 0.09 Å, which is averaged out in the structure that is given. Before that averaging, Co has 4 O (1 at 2.11, 2 at 2.12 and 1 at 2.15 Å).", "Its electrons could fill whole bands, but these overlap the next by at least 1.21 eV."]}, "run_times": {"relaxation_and_ground_state": ["The learned potential PET-OMat, first guess at the structure, which DFT may not use (4 atoms): 13 s on 4 vCPUs (Intel Xeon).", "r²SCAN single point, 10 runs: from 5 s (4 atoms, 216 k-points, spin-polarised) to 9 s (8 atoms, 432 k-points, spin-polarised, light settings) on 4 vCPUs (AMD EPYC), summing to 69 s.", "r²SCAN single point, 8 runs (spin-polarised): from 8 s (16 atoms, 216 k-points, light settings) to 26 s (16 atoms, 1,536 k-points) on 16 vCPUs (AMD EPYC), summing to 92 s.", "r²SCAN relaxation (4 atoms, 864 k-points, spin-polarised, 6 steps): 10 s on 4 vCPUs (AMD EPYC).", "r²SCAN relaxation, 5 runs (spin-polarised): from 8 s (8 atoms, 490 k-points, 6 steps) to 56 s (16 atoms, 1,536 k-points, 7 steps) on 16 vCPUs (AMD EPYC), summing to 1.8 min.", "r²SCAN single point, 2 runs (8 atoms, spin-polarised, light settings): 7 s (392 k-points) and 8 s (400 k-points) on 4 vCPUs (AMD EPYC).", "r²SCAN single point with band energies (16 atoms, 1,536 k-points, bands at 247 k-points, spin-polarised): 44 s on 16 vCPUs (AMD EPYC).", "Together these used 73 vCPU-minutes."]}}